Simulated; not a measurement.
{"formula": "Mg3In2Sn3", "space_group": "C2", "property": "Bader charges", "method": {"name": "r²SCAN, with Bader's analysis of the density", "program": "our DFT code", "known_error": "In our tests on over 100 crystals, our DFT code's and VASP's mean charges of an element differed by 0.01 e in the median, and by about 0.3 e at most, in perchlorates, where our DFT code's match a calculation with all the electrons."}, "notes": ["Sites are numbered by element in the order of the structure's list, and are given only where an element's atoms differ by 0.05 e or more.", "A Bader charge is not an oxidation state: in a salt it's usually smaller, and in an alloy it also counts how the atoms share the space.", "Our own script averages the atoms' charges, and gives any maximum of the density on a bond between two like atoms of a non-metal or metalloid to those atoms.", "Electrons between the atoms, as in an electride, count as an atom's unless the density has a maximum there.", "The values leave out spin–orbit coupling.", "The remaining notes are on the crystal's structure and ground state.", "r²SCAN puts grey tin, the reference for Sn, about 0.1 eV per atom too far below white tin, the metal (against the real difference in Mehl et al., arXiv:2010.07168). So a metal's formation energy can be about 0.1 eV too high for each Sn atom, as our fit to measured intermetallics also finds, with a wide scatter. That changes its energy above the hull only where elemental Sn is a competing phase."], "values": {"mean_charges_e": {"Mg": 1.43, "In": -0.58, "Sn": -1.04}, "charges_of_unlike_sites_e": {"Sn1": -1.14, "Sn2": -0.99}, "mean_basin_volumes_Å3": {"Mg": 8.4, "In": 32.4, "Sn": 36.7}}, "structure": {"cell": {"a": 7.181, "b": 9.631, "c": 5.825, "beta": 96.78}, "sites": [["Mg", "2a", 0, 0, 0], ["Mg", "4c", 0.1726, 0.3009, 0.199], ["In", "4c", 0.2345, 0.1981, 0.7074], ["Sn", "2b", 0, 0.9217, 0.5], ["Sn", "4c", 0.1071, 0.5291, 0.7718]], "relaxed_in": "r²SCAN", "starting_structure": "a calculated one from the Alexandria database"}, "ground_state": {"method": "r²SCAN", "program": "our DFT code", "energy_above_hull_meV_per_atom": 149, "magnetic_order": "none"}, "notes_on_the_results": {"notes": ["The remaining notes are on the crystal's structure and ground state.", "Another structure of this formula, one from Alexandria in space group Immm, lies 52 meV per atom below the crystal."]}, "run_times": {"this_property": ["Our DFT code, r²SCAN single point with Bader charges (8 atoms, 490 k-points): 32 s on 16 vCPUs (Intel Xeon)."]}}